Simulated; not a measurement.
{"formula": "Sc2PdCuAl4", "space_group": "Amm2", "property": "Bader charges", "method": {"name": "r²SCAN, with Bader's analysis of the density", "program": "our DFT code", "known_error": "In our tests on over 100 crystals, our DFT code's and VASP's mean charges of an element differed by 0.01 e in the median, and by about 0.3 e at most, in perchlorates, where our DFT code's match a calculation with all the electrons."}, "notes": ["Sites are numbered by element in the order of the structure's list, and are given only where an element's atoms differ by 0.05 e or more.", "A Bader charge is not an oxidation state: in a salt it's usually smaller, and in an alloy it also counts how the atoms share the space.", "Our own script averages the atoms' charges, and gives any maximum of the density on a bond between two like atoms of a non-metal or metalloid to those atoms.", "Electrons between the atoms, as in an electride, count as an atom's unless the density has a maximum there."], "structure": {"cell": {"a": 6.65, "b": 4.149, "c": 9.713}, "sites": [["Sc", "2a", 0, 0, 0], ["Sc", "2b", 0.5, 0, 0.1454], ["Pd", "2a", 0, 0, 0.2805], ["Cu", "2b", 0.5, 0, 0.8655], ["Al", "4c", 0.2034, 0, 0.7114], ["Al", "4c", 0.3035, 0, 0.4349]], "relaxed_in": "r²SCAN", "starting_structure": "a calculated one from the Open Quantum Materials Database"}, "values": {"mean_charges_e": {"Sc": 1.51, "Pd": -3.44, "Cu": -2.55, "Al": 0.74}, "charges_of_unlike_sites_e": {"Sc1": 1.54, "Sc2": 1.49, "Al1": 0.83, "Al2": 0.65}, "mean_basin_volumes_Å3": {"Sc": 11.8, "Pd": 31.3, "Cu": 25.1, "Al": 13.5}}, "ground_state": {"method": "r²SCAN", "program": "our DFT code", "energy_above_hull_meV_per_atom": 0, "magnetic_order": "none"}, "run_times": {"this_property": ["Our DFT code, r²SCAN single point with Bader charges (8 atoms, 750 k-points): 55 s on 4 vCPUs (AMD EPYC)."]}}